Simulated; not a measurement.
{"formula": "Fe7Zn", "space_group": "I4/mmm", "property": "surface energy and work function", "of": {"face": "(1 0 1)", "termination": "half a plane of Zn, with Fe at 0.48 Å beneath it as cut"}, "method": {"name": "r²SCAN on a slab", "program": "dft", "known_error": "In our r²SCAN tests on four faces of Fe and Ni, work functions were 0.25 to 1.0 eV too low, and Fe's mean surface energy matched measurement; other magnets' are untested."}, "notes": ["The slab was started in the crystal's magnetic order, and no other was tried at the face.", "The surface stress is rough: in our test on one face of a metal, it went from 0.8 to 1.9 N/m with the mesh and the thickness.", "The moments are sizes, for each element's outermost atoms, however deep those lie. Each is within a sphere whose radius is about 0.4 of its atom's shortest bond, so a change in that bond at the face changes the value by that alone.", "The cut leaves half of one plane on each side, and a face that ends in a whole plane can have very different values.", "The cut breaks 52.3 Fe–Fe (2.47 to 2.93 Å) and 28.2 Fe–Zn (2.50 to 2.90 Å) bonds per nm², for the two new faces together.", "The slab is bare and stoichiometric. A learned potential (PET-OMat) chose its cut and starting positions, from which r²SCAN relaxed it. A reconstruction may have been missed, and no other thickness was tried.", "The remaining notes are on the crystal's structure and ground state.", "r²SCAN puts the magnetic metals Cr, Fe and Co too low in energy beside many of their compounds, so one that has been made can seem unstable, most of all where that element is among its competing phases.", "r²SCAN can give a metal moments that are too large, or that the real one lacks, and can choose the wrong order."], "values": {"surface_energy_J_per_m2": 2.42, "work_function_eV": 4.28, "tensile_surface_stress_averaged_over_directions_N_per_m": 1.8, "outer_atoms_move_out_from_slab_middle_A": {"Zn": -0.11}, "moment_within_spheres_of_topmost_atoms_μB": {"Fe": 2.98}, "their_moment_within_spheres_in_the_crystal_μB": {"Fe": 2.78}}, "structure": {"cell": {"a": 4.057, "c": 11.557}, "sites": [["Fe", "2a", 0, 0, 0], ["Fe", "4e", 0, 0, 0.2491], ["Fe", "8g", 0, 0.5, 0.1269], ["Zn", "2b", 0, 0, 0.5]], "relaxed_in": "r²SCAN", "starting_structure": "a calculated one from the Alexandria database", "slab": {"atoms": 48, "thickness_A": 11.5, "surface_cell": {"a": 4.06, "b": 12.25, "gamma": 90.0}}}, "ground_state": {"method": "r²SCAN", "program": "dft", "energy_above_hull_meV_per_atom": 18, "magnetic_order": "ferromagnetic"}, "notes_on_the_results": {"notes": ["Another cut of this face gives 2.42 J/m², as the mean of its two sides."]}, "run_times": {"this_property": ["The learned potential PET-OMat, first guess at the structure, which DFT may not use (8 atoms): 8 s on 4 vCPUs (Intel Xeon).", "The learned potential PET-OMat, screening and relaxations of candidate slabs, 3 runs (at most 96 atoms): from 35 s (1 face) to 2.4 min (14 faces) on 16 vCPUs (AMD EPYC), summing to 3.7 min.", "r²SCAN relaxation in a fixed cell, 4 runs (spin-polarised, cell with vacuum): from 3.8 min (16 atoms, 81 k-points, 4 steps) to 9.5 min (48 atoms, 27 k-points, 4 steps) on 16 vCPUs, summing to 28 min.", "r²SCAN single point, 8 runs (spin-polarised): from 64 s (16 atoms, 196 k-points, cell with vacuum) to 23 min (48 atoms, 70 k-points, cell with vacuum) on 16 vCPUs, summing to 51 min.", "Together these used 22 vCPU-hours.", "These runs were for 4 cuts of its faces together."]}}